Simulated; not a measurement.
{"formula": "BaMgAgSn2", "space_group": "I-4m2", "property": "plasma frequency and Fermi velocity", "method": {"name": "r²SCAN", "program": "The DFT code and BoltzTraP2 26.3.1", "known_error": "In our tests on 28 metals, its plasma frequencies missed the measured ones by 13% in the median and were mostly too high, most of all in the magnets Fe and FeSn, at 1.7 and 2.6 times the measured."}, "notes": ["BoltzTraP2 interpolated the bands from 153 irreducible k-points. The sums over the Fermi surface are at 300 K, without spin–orbit coupling. The plasma frequency is Drude's, unscreened. All electrons are taken to have one mean free path λ, which isn't calculated. Correlations that make electrons heavier are left out."], "values": {"plasma_frequency_eV": 3.92, "rms_fermi_velocity_1e5_m_per_s": 8.06, "resistivity_times_mean_free_path_1e-16_ohm_m2": 26.2, "lowest_plasma_frequency_eV": 3.29, "highest_plasma_frequency_eV": 4.2, "resistivity_times_mean_free_path_along_best_axis_1e-16_ohm_m2": 23.6, "resistivity_times_mean_free_path_along_worst_axis_1e-16_ohm_m2": 33.3}, "structure": {"cell": {"a": 4.8, "c": 12.168}, "sites": [["Ba", "2a", 0, 0, 0], ["Mg", "2c", 0, 0.5, 0.25], ["Ag", "2d", 0, 0.5, 0.75], ["Sn", "4e", 0, 0, 0.3814]], "relaxed_in": "r²SCAN", "starting_structure": "a calculated one from the Alexandria database"}, "ground_state": {"method": "r²SCAN", "program": "dft", "energy_above_hull_meV_per_atom": 0, "magnetic_order": "none"}, "notes_on_the_results": {"notes": ["The plasma frequency is 4.20 eV in the ab plane and 3.29 along c, with a root mean square of 3.92. On their own k-mesh, these sums have 0.25 states per eV and atom at the Fermi level.", "The resistivity times λ is 23.6 × 10⁻¹⁶ Ω m² in the ab plane and 33.3 along c, with a harmonic mean of 26.2."]}, "run_times": {"this_property": ["r²SCAN single point with band energies, 2 runs (5 atoms, 400 k-points): 16 s (bands at 60 k-points) and 25 s (bands at 153 k-points) on 4 vCPUs (AMD EPYC).", "r²SCAN single point with band energies (5 atoms, 400 k-points, bands at 320 k-points): 17 s on 16 vCPUs (AMD EPYC).", "BoltzTraP2, band interpolation and Boltzmann transport, 2 runs (5 atoms, 2 bands): 7 s (60 irreducible k-points) and 7 s (153 irreducible k-points) on 4 vCPUs (AMD EPYC).", "Together these used 8.2 vCPU-minutes."]}}